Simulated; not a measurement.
{"formula": "CaNi2GeSi", "space_group": "I4mm", "property": "Bader charges", "method": {"name": "r²SCAN, with Bader's analysis of the density", "program": "our DFT code", "known_error": "In our tests on over 100 crystals, our DFT code's and VASP's mean charges of an element differed by 0.01 e in the median, and by about 0.3 e at most, in perchlorates, where our DFT code's match a calculation with all the electrons."}, "notes": ["A Bader charge is not an oxidation state: in a salt it's usually smaller, and in an alloy it also counts how the atoms share the space.", "Our own script averages the atoms' charges, and gives any maximum of the density on a bond between two like atoms of a non-metal or metalloid to those atoms.", "Electrons between the atoms, as in an electride, count as an atom's unless the density has a maximum there."], "structure": {"cell": {"a": 3.996, "c": 9.844}, "sites": [["Ca", "2a", 0, 0, 0], ["Ni", "4b", 0, 0.5, 0.2451], ["Ge", "2a", 0, 0, 0.372], ["Si", "2a", 0, 0, 0.6341]], "relaxed_in": "r²SCAN", "starting_structure": "a calculated one from the Open Quantum Materials Database"}, "values": {"mean_charges_e": {"Ca": 1.4, "Ni": -0.43, "Ge": -0.46, "Si": -0.08}, "mean_basin_volumes_Å3": {"Ca": 12.8, "Ni": 14.7, "Ge": 19.5, "Si": 16.9}}, "ground_state": {"method": "r²SCAN", "program": "our DFT code", "energy_above_hull_meV_per_atom": 14, "magnetic_order": "none"}, "run_times": {"this_property": ["Our DFT code, r²SCAN single point with Bader charges (5 atoms, 1,125 k-points): 18 s on 4 vCPUs (AMD EPYC)."]}}